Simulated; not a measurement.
{"formula": "VO2Te", "space_group": "C2/m", "property": "magnetocrystalline anisotropy and orbital moments", "method": {"name": "r²SCAN with spin–orbit coupling, by second variation with a local stand-in for r²SCAN's exchange–correlation kernel in the spins' response", "program": "dft", "known_error": "On 20 ferromagnetic metals in our tests, given their measured structures and orders, it had the measured easy direction for 15 and the anisotropy constant within a factor of two for 10, but another order can reverse its sign."}, "notes": ["These values belong to the calculated collinear order, which may well not be the real one, and another order would have others.", "The finest k-mesh has 5,760 points, with 44 empty bands and a smearing of 0.1 eV.", "The remaining notes are on the crystal's structure and ground state.", "r²SCAN+U can choose the wrong magnetic order, or give one to a crystal that really has none.", "With a U, an order of the d orbitals can distort a crystal far more than it really does."], "caution": "The crystal's structure or ground state is in some doubt; see the notes after the results.", "values": {"anisotropy_constant_MJ_per_m3": null}, "structure": {"cell": {"a": 5.717, "b": 3.081, "c": 6.745, "beta": 108.87}, "sites": [["V", "2a", 0, 0, 0], ["O", "4i", 0.3922, 0, 0.1564], ["Te", "2d", 0, 0.5, 0.5]], "relaxed_in": "r²SCAN+U (U = 1 eV on V)", "starting_structure": "a calculated one from the Alexandria database"}, "ground_state": {"method": "r²SCAN+U", "program": "dft", "energy_above_hull_meV_per_atom": 334, "magnetic_order": "ferromagnetic", "kind_of_order_is_decided_in_this_method": false}, "notes_on_the_results": {"notes": ["None of the figures below is given as a value, since it is an oxide or a halide that comes out as a metal, which is often false and then spoils the anisotropy.", "Spin–orbit coupling is added to the collinear state by second variation. In r²SCAN the spin moments within atomic spheres are V 1.79 μB. This calculation leaves out the U, so its moments and gap differ from the ground state's. The net spin moment gives μ₀M = 0.48 T.", "The easiest direction comes out as [−0.03 0 1]. Spins along b cost 0.059 meV per magnetic atom more, and along [1 0 0.29], the hardest, 0.078. The barrier between the first two is K = 0.168 MJ/m³, to within about 0.076 from the k-points and their smearing.", "Orbital moments within atomic spheres, in second variation, with the spins along [−0.03 0 1] and then along b, and positive where parallel to the atom's spin: V −0.040 and −0.044; Te −0.001 and −0.005 μB.", "The remaining notes are on the crystal's structure and ground state.", "The crystal's relaxation began in space group R-3m with 4 atoms in the primitive cell, and didn't keep that symmetry.", "The magnetic order is undecided, since the lowest states are too close to rank with confidence.", "The crystal comes out as a metal with its U, which suits insulators: a U favours moments, and an order of charges or orbitals that would open a gap can be missed."]}, "run_times": {"this_property": ["r²SCAN single point with force-theorem magnetic anisotropy (4 atoms, 720 k-points, spin-polarised): 56 s on 4 vCPUs (AMD EPYC).", "r²SCAN single point with force-theorem magnetic anisotropy (4 atoms, 720 k-points, 5,760-point k-mesh for the non-self-consistent bands, spin-polarised): 68 s on 16 vCPUs (AMD EPYC).", "pymatgen, Ewald sums of magnetic dipoles: 1 s on 4 vCPUs (AMD EPYC).", "Together these used 22 vCPU-minutes."]}}